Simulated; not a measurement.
{"material": "Two layers of GaS, parallel, under a vertical pressure of 4 GPa", "series": ["Two layers of GaS, parallel: the vertical pressure changes"], "method": "Plane-wave PAW DFT in VASP, with static nuclei and a dipole correction, for a free-standing stack. It's relaxed in r²SCAN+rVV10 at 480 eV and 12×12 k-points, and again in each of rev-vdW-DF2, optB86b-vdW and LDA, on that method's own lattice. The lattice is the lone layer's. HSE06-D3(BJ) gives single points on the r²SCAN+rVV10 structures, at 350 eV and 9×9 k-points. Levels are generalised Kohn–Sham ones, on the mesh and the lines of symmetry, or for HSE06 on its mesh and at the main method's edges and valleys. Spin–orbit coupling is left out unless it's named, and starts with spin were tried in r²SCAN+rVV10. Each layer's type of structure is assumed, and it may never have been made in that form. The whole upper layer is shifted along the cell's long diagonal, and at each shift only its mean place in the plane is held. Each stacking keeps its symmetry, which in the hollows is threefold. Barriers and stresses are read from a Fourier series through those energies and slopes. The pressure is a constant force on the outermost atoms, whose work the energies include. Real bilayers switch by moving their walls, so the barrier gives no coercive field. The FFT grids are set by hand, so that compared runs share them, and VASP warns wherever one is under its accurate size.", "definitions": "In the eclipsed stacking the facing anions lie over each other, and the hollow ones are a third and two thirds of the cell's long diagonal from it. A stacking's letters are its planes' sites from the bottom, with capitals for the anions and a space between layers. Two layers are parallel if the sites run the same way from the first plane of each to its second. The binding energy is against the layers alone on the same lattice, per area of one interface, and a spacing is between the facing planes of atoms. The potential's step is the electrostatic potential in the vacuum above less that below, and so is positive where the dipole points up. An electron's vacuum level is that much higher below than above. The polarisation is the dipole per area, which is ε₀ times the step. The moved electrons are those that cross the middle of a gap as the layers are put together.", "known_errors": ["Against measurements, r²SCAN+rVV10's mean absolute error, as a share of their mean, is 16% for the steps of BN's and four dichalcogenides' parallel stacks of 2 to 6 layers (chiefly Wang et al., arXiv:2108.07659, and Cao et al., arXiv:2407.20303; 14 values, mostly too low; 18% in changes between like cases, with 13 of 16 the right way; mark met); 2.8% for a BN bilayer's steps up to 1.7 GPa (arXiv:2609.30491; 5 values, mostly too high; 13% in changes between like cases, with 10 of 10 the right way; mark met); 6% for the splittings at K between the layers of WSe₂ (2 values; 36% in changes between like cases, with 1 of 1 the right way; mark met); 7% for bilayers' shear modes (10 values, mostly too low; 29% in changes between like cases, with 4 of 4 the right way; mark met); 6% for their breathing modes (7 values, mostly too low; 48% in changes between like cases, with 5 of 5 the right way; mark met); 51% for a shear wall's width in WS₂ (Weston et al., arXiv:1911.12664, who don't define it; 1 value, too high; mark missed); 0.3% for hexagonal layers' lattice constants, against their bulk crystals' (11 values, mostly too high; 2.2% in changes between like cases, with 53 of 53 the right way; mark met); 1.6% for the distances between layers' middles, against their bulk crystals' (13 values, mostly too high; 3.4% in changes between like cases, with 67 of 67 the right way; mark met). The marks are our own, and were set beforehand.", "Barriers and binding energies weren't checked against measurements. In an early sample of these bilayers, the bridge's energy differs from the RPA's by 6% (40 cases, and 30% at worst) in r²SCAN+rVV10, and by 77% (40 cases, mostly above, and 124% at worst) in HSE06-D3(BJ). Neither the RPA nor HSE06-D3(BJ) has its own spacings, on which that energy depends steeply.", "The LDA has no long-range dispersion. Its binding energies in an early sample of bilayers differ from r²SCAN+rVV10's by 34% (144 cases, mostly below, and 50% at worst).", "In an early sample, Quantum ESPRESSO differs from VASP by 7% (47 cases, mostly below, and at worst −9.9 against +1.9 mV) in the step, and 11% (56 cases, mostly below, and 18% at worst) in the bridge's energy. Each such percentage is the sum of the differences' sizes over the sum of the values'. A later case can differ by more than the sample's worst.", "A Janus layer's own step differs between the codes through Quantum ESPRESSO's potentials, which were made for PBE. In one MoSSe layer its step is 11% under VASP's with PseudoDojo's and 5% over with SG15's, while harder potentials move VASP's by under 2%.", "Band edges and gaps weren't checked against measurements. These methods' gaps, HSE06's included, are usually under a free layer's quasiparticle gap."], "layers_from_the_bottom": [{"layer": "GaS", "structure": "of GaSe's type", "r²SCAN+rVV10": {"own_lattice_constant_A": 3.576, "strain_percent": 0.0, "size_of_its_own_step_V": 0.0}}], "symmetry": "The two hollow stackings are each other's mirror images, with the same energy and opposite dipoles. So only the first is listed, and the bridge and the eclipsed stacking have no vertical dipole.", "lattice_constant_A": {"r²SCAN+rVV10": 3.576, "rev-vdW-DF2": 3.6, "optB86b-vdW": 3.592, "LDA": 3.532}, "stackings": {"first hollow": {"sites": "AbbA BccB", "spacing_A": {"r²SCAN+rVV10": 2.768, "rev-vdW-DF2": 2.699, "optB86b-vdW": 2.7, "LDA": 2.615}, "potential's_step_mV": {"r²SCAN+rVV10": -28.4, "rev-vdW-DF2": -37.0, "optB86b-vdW": -36.7, "LDA": -49.9, "HSE06-D3(BJ)": -21.4}, "upward_force_left_on_the_upper_layer_eV_per_A_per_cell": {"HSE06-D3(BJ)": -0.104}, "electrons_moved_up_1e12_per_cm2": {"r²SCAN+rVV10": [1.52]}, "rise_of_the_mean_potential_at_the_atoms_between_the_layers_mV": {"r²SCAN+rVV10": -28.3, "rev-vdW-DF2": -36.7, "rev-vdW-DF2 with spin–orbit coupling": -36.7, "optB86b-vdW": -36.2, "LDA": -50.9, "HSE06": -20.8}, "shear_mode_of_rigid_layers_per_cm": {"r²SCAN+rVV10": 28.3, "rev-vdW-DF2": 28.8, "optB86b-vdW": 28.8, "LDA": 30.5}, "breathing_mode_of_rigid_layers_per_cm": {"r²SCAN+rVV10": 53.3, "rev-vdW-DF2": 52.9, "optB86b-vdW": 53.0, "LDA": 54.5}, "gap_eV": {"r²SCAN+rVV10": 2.083, "rev-vdW-DF2": 1.791, "rev-vdW-DF2 with spin–orbit coupling": 1.789, "optB86b-vdW": 1.814, "LDA": 1.653, "HSE06": 2.553}, "valence_and_conduction_edges_against_the_vacuum_above_eV": {"r²SCAN+rVV10": [-5.936, -3.853], "rev-vdW-DF2": [-5.909, -4.118], "rev-vdW-DF2 with spin–orbit coupling": [-5.907, -4.117], "optB86b-vdW": [-5.879, -4.065], "LDA": [-5.821, -4.168], "HSE06": [-6.233, -3.68]}, "their_places": {"r²SCAN+rVV10": ["0.13 of the way from Γ to K, with 49% and 51% on the layers from the bottom", "M, with 47% and 53% on the layers from the bottom"], "rev-vdW-DF2 with spin–orbit coupling": ["0.17 of the way from Γ to M, with 49% and 51% on the layers from the bottom", "M, with 51% and 49% on the layers from the bottom"], "HSE06": ["0.13 of the way from Γ to K, with 49% and 51% on the layers from the bottom", "M, with 46% and 54% on the layers from the bottom"]}}, "bridge": {"sites": "midway between the hollows", "energy_over_the_first_hollow_meV_per_cell": {"r²SCAN+rVV10": 41.89, "LDA": 45.78, "HSE06-D3(BJ)": 47.93}, "spacing_A": {"r²SCAN+rVV10": 2.868, "LDA": 2.73}, "upward_force_left_on_the_upper_layer_eV_per_A_per_cell": {"HSE06-D3(BJ)": -0.098}}, "eclipsed": {"sites": "AbbA AbbA", "energy_over_the_first_hollow_meV_per_cell": {"r²SCAN+rVV10": 225.62, "rev-vdW-DF2": 229.94, "optB86b-vdW": 230.13, "LDA": 226.05, "HSE06-D3(BJ)": 252.54}, "spacing_A": {"r²SCAN+rVV10": 3.346, "rev-vdW-DF2": 3.295, "optB86b-vdW": 3.293, "LDA": 3.247}, "upward_force_left_on_the_upper_layer_eV_per_A_per_cell": {"HSE06-D3(BJ)": -0.098}}}, "sliding_between_the_hollows": {"change_in_the_step_from_the_first_to_the_second_mV": {"r²SCAN+rVV10": 56.7, "rev-vdW-DF2": 74.0, "optB86b-vdW": 73.3, "LDA": 99.7, "HSE06-D3(BJ)": 42.9}, "half_the_change_in_polarisation_pC_per_m": {"r²SCAN+rVV10": 0.251, "rev-vdW-DF2": 0.328, "optB86b-vdW": 0.325, "LDA": 0.442, "HSE06-D3(BJ)": 0.19}, "methods_agree_on_that_change's_sign": "yes", "barrier_from_the_lower_hollow_meV_per_cell": {"r²SCAN+rVV10": 41.89, "LDA": 45.78}, "barrier_from_the_lower_hollow_meV_per_A2": {"r²SCAN+rVV10": 3.782, "LDA": 4.237}, "largest_shear_stress_out_of_the_lower_hollow_MPa": {"r²SCAN+rVV10": 923.0, "rev-vdW-DF2": 931.0, "optB86b-vdW": 934.0, "LDA": 1042.0}}, "lone_wall_between_opposite_domains": {"model": "These are worked out from each method's sliding curve and the layer's stiffness, by the continuum Frenkel–Kontorova model of two flat sheets that share the strain, and not from a cell with a wall in it. A shear wall runs along the slip, and a tensile one across it. The width is the slip over its steepest gradient.", "layer's_C11_and_C12_N_per_m": {"r²SCAN+rVV10": [97.3, 22.9], "rev-vdW-DF2": [85.2, 19.5], "optB86b-vdW": [86.4, 20.1], "LDA": [94.0, 22.5]}, "shear_wall's_energy_eV_per_nm": {"r²SCAN+rVV10": 1.274, "rev-vdW-DF2": 1.219, "optB86b-vdW": 1.223, "LDA": 1.311}, "shear_wall's_width_nm": {"r²SCAN+rVV10": 2.56, "rev-vdW-DF2": 2.39, "optB86b-vdW": 2.39, "LDA": 2.34}, "tensile_wall's_energy_eV_per_nm": {"r²SCAN+rVV10": 2.059, "rev-vdW-DF2": 1.964, "optB86b-vdW": 1.974, "LDA": 2.126}, "tensile_wall's_width_nm": {"r²SCAN+rVV10": 4.14, "rev-vdW-DF2": 3.85, "optB86b-vdW": 3.87, "LDA": 3.79}}, "r²SCAN+rVV10_along_the_long_diagonal": {"shift_from_the_eclipsed_stacking_A": [0.0, 1.032, 2.065, 2.581, 3.097], "energy_meV_per_cell": [225.62, 129.01, 0.0, 22.96, 41.89], "spacing_A": [3.346, 3.072, 2.768, 2.818, 2.868], "potential's_step_mV": [0.0, -4.4, -28.4, -19.6, 0.0]}, "r²SCAN+rVV10_structure_in_the_first_hollow": {"cell_A": [[3.0972, -1.7882, 0.0], [3.0972, 1.7882, 0.0], [0.0, 0.0, 27.0]], "fractional_positions": {"S": "0.0000 0.0000 0.2819; 0.0000 0.0000 0.4488; 0.3333 0.3333 0.5513; 0.3333 0.3333 0.7181", "Ga": "0.3333 0.3333 0.3207; 0.3333 0.3333 0.4098; 0.6667 0.6667 0.5902; 0.6667 0.6667 0.6792"}}, "run_times": ["r²SCAN+rVV10 relaxation in VASP, 3 runs (4 atoms): 155 to 464 s each on 8 vCPUs (AMD EPYC).", "r²SCAN+rVV10 relaxation in VASP, 4 runs (4 to 8 atoms): 309 to 815 s each on 16 vCPUs (AMD EPYC).", "r²SCAN+rVV10 relaxation in VASP, 4 runs (8 atoms): 488 to 1,106 s each on 32 vCPUs (AMD EPYC, Intel Xeon).", "r²SCAN+rVV10 single point and bands in VASP (8 atoms): 466 s on 32 vCPUs (AMD EPYC).", "r²SCAN+rVV10 single points in VASP (8 atoms): 951 s on 16 vCPUs (Intel Xeon).", "rev-vdW-DF2 relaxation in VASP, 6 runs (4 to 8 atoms): 71 to 478 s each on 8 vCPUs (AMD EPYC, Intel Xeon).", "rev-vdW-DF2 relaxation in VASP, 3 runs (8 atoms): 408 to 655 s each on 16 vCPUs (AMD EPYC, Intel Xeon).", "rev-vdW-DF2 single point and bands in VASP (8 atoms): 209 s on 16 vCPUs (AMD EPYC).", "rev-vdW-DF2 single point and bands with spin–orbit coupling in VASP (8 atoms): 679 s on 32 vCPUs (Intel Xeon).", "rev-vdW-DF2 single points in VASP (8 atoms): 641 s on 8 vCPUs (Intel Xeon).", "optB86b-vdW relaxation in VASP, 6 runs (4 to 8 atoms): 134 to 453 s each on 8 vCPUs (AMD EPYC, Intel Xeon).", "optB86b-vdW relaxation in VASP, 3 runs (8 atoms): 799 to 1,260 s each on 16 vCPUs (AMD EPYC).", "optB86b-vdW single point and bands in VASP (8 atoms): 209 s on 16 vCPUs (AMD EPYC).", "optB86b-vdW single points in VASP (8 atoms): 443 s on 8 vCPUs (AMD EPYC).", "LDA relaxation in VASP, 6 runs (4 to 8 atoms): 32 to 577 s each on 8 vCPUs (AMD EPYC, Intel Xeon).", "LDA relaxation in VASP, 3 runs (8 atoms): 874 to 1,260 s each on 16 vCPUs (AMD EPYC).", "LDA single point and bands in VASP (8 atoms): 103 s on 16 vCPUs (AMD EPYC).", "LDA single points in VASP (8 atoms): 785 s on 8 vCPUs (AMD EPYC).", "HSE06-D3(BJ) single point in VASP, 3 runs (8 atoms): 1,544 to 2,528 s each on 32 vCPUs (AMD EPYC).", "r²SCAN+rVV10 single points with spin in VASP (8 atoms): 741 s on 16 vCPUs (Intel Xeon).", "r²SCAN+rVV10 single points of the layers, together and alone, in VASP (8 atoms): 408 s on 16 vCPUs (AMD EPYC)."]}